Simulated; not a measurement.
{"fragment": "Al(C2H5)3", "formula": "AlC6H15", "covered_by": "Me-amd*, 5 in the cell, or 3.0 a nm²", "abbreviations": {"Me-amd": "N,N'-dimethylacetamidinate, C4H9N2"}, "face": "NiAl(110)", "about": "Part of a network of reactions for the thermal atomic layer deposition of NiAl on itself. The slab was cut from the crystal at rev-vdW-DF2's lattice (a = 2.881 Å), and is 6.2 Å thick, with its lowest 50% of atoms held and Al and Ni outermost. In rev-vdW-DF2 it had the lowest surface energy of 8 endings of 5 low-index faces that aren't polar, each in its smallest cell, at chemical potentials midway between those of the film's equilibria with its two neighbouring solids. In rev-vdW-DF2's tests of this slab with Cl, CO and an adatom, a finer k-mesh than the energies' moved an energy of adsorption by up to 0.02 eV (1.2%), a wider cell (where the site was the same) by 0.01 eV (1.1%), and more held layers by 0.04 eV (2.9%), where the percentages are of those energies' mean size.", "method": "Plane-wave PAW DFT in our DFT code. rev-vdW-DF2 made the structures and vibrations, from starts that learned potentials proposed, and r²SCAN+rVV10, optB88-vdW and RPBE are single points on those structures. optB88-vdW is close kin to rev-vdW-DF2, so their agreement shows little. RPBE has no dispersion, so it binds large fragments too weakly, to the slab and to each other. A star marks what is adsorbed. Energies are electronic, with no zero-point energy unless they say so. PET-MAD ran with D3 dispersion. The slab is Al56Ni56, with its lowest 56 atoms held, in a cell of 1.64 nm² by 27.5 Å, with a dipole correction. Its k-mesh is 2×2 shifted for structures and 3×3 for energies, which are extrapolated from a Gaussian smearing of 0.2 eV. Each energy had a search for lower electronic states. rev-vdW-DF2's also tested for a magnet, and the other methods have spin only where it found one. In a bond or a structure the slab's atoms are marked (s) and the layer's (l), and z is from the slab's highest atom under the layer alone. Atoms count as bonded within 1.22 times the sum of their covalent radii plus 0.1 Å, and hollows of different stacking aren't told apart. Wavenumbers are with the slab held still, so by the reduced mass the stretch of a bond to one of its atoms is too low, by up to about half where that atom is much the lighter. The layer is held still too, so the stretch of a heavy atom's bond to one of its light atoms can be several times too low. The layer's copies are spectators, and whatever the equation names is added to them. Every structure has that same count, which stay whole on the slab but are arranged anew, and its energy is taken against the layer alone, as its own search arranged it, which needn't be the lowest way. What is added can squeeze the spectators into the rest of a small cell, which can cost more than on a wide face at this coverage. Only a metal atom that is added, bare or in a complex, may bond to spectators, and not if one of its ligands is their like. Any other bond to one counts as another species, and so as another step. Whether such a layer would form, or last at a process's temperature, isn't tested here.", "the_layer_alone_in_rev-vdW-DF2": {"copies_by_their_bonds": {"N to 1 Al (×2)": 3, "N to 1 Al; N to 1 Ni": 2}}, "known_errors": ["Against 9 binding energies of H, O and small molecules on Ru, Rh and Ir, derived from measurements, the mean absolute error was 0.33 eV (29% of the mean size) in rev-vdW-DF2, 0.49 (43%) in r²SCAN+rVV10, 0.33 (29%) in optB88-vdW and 0.29 (25%) in RPBE. In rev-vdW-DF2, all of them were too strong. RPBE's error is mostly that of NH₃ and two alkanes, which it binds too weakly or not at all. In rev-vdW-DF2, 7 differences between them of over 0.2 eV (0.61 on average) were 25% off, and 100% had the right sign. So rev-vdW-DF2 missed our pass mark (0.2 eV and 25%, with differences under 50% off and 85% right in sign). Trends between faces are barely tested. No measured case had a halogen, a precursor or a large ligand, or was on Mo or a compound.", "In all 26 whole reactions that were checked against tabulated enthalpies (of metal halides, carbonyls and RuO₄), all four methods put the way from the gaseous precursor to the film too far uphill, by a mean 1.6 to 1.9 eV a molecule (47% to 57% of the mean size). Their spread doesn't show this error, and how it's shared among the steps is unknown.", "That check is of clean faces. Among spectators only two values were checked, water's binding among O on Ru and CO's barrier to burning among O on Rh (with 0.44 of a layer, against the measured 0.5), and the mean absolute error was 0.18 eV (20% of the mean size) in rev-vdW-DF2, 0.33 (37%) in r²SCAN+rVV10, 0.18 (21%) in optB88-vdW and 0.27 (30%) in RPBE. These are too few for a pass.", "A lower arrangement may exist. A fragment that is no step's reactant has seldom had such a start.", "Of 161 random states and tops on covered faces, a search twice as long from another seed found one lower by over 0.1 eV for 29 (18%), by 1.12 eV at most, and only a higher one for 25. It found one for 1 of the 2 that had none.", "In 14 random cases with no spin in the narrower cells, VASP's r²SCAN+rVV10 gave the saddles' heights over their two ends within 0.008 eV of this program's on average (1.0% of their mean size), and 0.04 eV at worst."], "search": "The learned potential PET-MAD relaxed 56 starts, and then 72 changes to the lowest. The starts brought the free molecule down onto the layer or into a hole in it, or took its poses from the clean face, so a lower form may lie behind a barrier. Some were set aside, as it broke up (1 start). Another learned potential relaxed the lowest again. DFT relaxed 4 of the proposed structures.", "reaction": "Al(C2H5)3(g) → Al(C2H5)3*", "its_energy_eV": {"covered": {"rev-vdW-DF2": -0.56, "r²SCAN+rVV10": -0.61, "optB88-vdW": -0.79, "RPBE": 0.35, "range": "1.14 eV, 197% of their mean size (0.23 eV without RPBE)", "signs": "differ, but only by RPBE's"}, "clean": {"rev-vdW-DF2": -1.2, "r²SCAN+rVV10": -1.37, "optB88-vdW": -1.25, "RPBE": 0.16}}, "rise_from_the_clean_face_eV": {"rev-vdW-DF2": 0.64, "r²SCAN+rVV10": 0.77, "optB88-vdW": 0.46, "RPBE": 0.19, "range": "0.58 eV, 113% of their mean size (0.31 eV without RPBE)", "signs": "agree"}, "in_rev-vdW-DF2": {"bonded": "it lies clear of the slab", "bonded_on_the_clean_face": "Al to 2 Al and 2 Ni; C to 1 Al", "bonds_to_the_slab_Å": "none, and the nearest contact is 4.92 Å", "own_bonds_Å": {"Al1–C2": 1.98, "C2–C5": 1.54, "Al1–C9": 1.98, "C9–C12": 1.54, "Al1–C16": 1.98, "C16–C19": 1.54}, "bader_charge_e": -0.02, "bader_charges_e": {"Al1": 2.22, "C2": -0.67, "C5": 0.03, "C9": -0.67, "C12": 0.04, "C16": -0.67, "C19": 0.04}, "work_function_eV": {"the_layer_alone": 2.57, "with_it": 2.62}, "wavenumbers_cm-1": "23 38 46 51 62 66 79 88 92 94 115 134 176 196 204 249 293 313 458 512 529 603 634 646 885 888 915 926 937 938 979 990 996 1174 1181 1181 1212 1214 1218 1363 1364 1365 1389 1390 1396 1444 1445 1448 1455 1455 1459 2877 2882 2900 2914 2916 2924 2935 2936 2951 2965 2968 2972 2981 2990 2990", "to_the_nearest_spectators_Å": ["H15–H(l) 2.30", "H11–H(l) 2.31", "H7–H(l) 2.50"], "structure_Å": "Al1 0.00 0.00 6.25; C2 -1.97 -0.17 6.12; H3 -2.41 0.75 5.71; H4 -2.34 -0.22 7.16; C5 -2.49 -1.39 5.34; H6 -2.08 -2.34 5.74; H7 -2.20 -1.35 4.27; H8 -3.59 -1.47 5.36; C9 1.09 -1.65 6.34; H10 0.89 -2.06 7.35; H11 0.66 -2.40 5.66; C12 2.60 -1.52 6.12; H13 3.06 -0.80 6.81; H14 3.13 -2.48 6.25; H15 2.83 -1.17 5.10; C16 0.83 1.78 6.49; H17 1.06 2.18 5.49; H18 1.82 1.66 6.98; C19 -0.01 2.80 7.27; H20 0.46 3.80 7.32; H21 -1.01 2.94 6.82; H22 -0.18 2.48 8.31; H(l) 3.80 -1.51 3.05; H(l) 1.22 -2.64 3.43; H(l) -3.21 -3.39 3.25"}, "notes": ["Some of the clean face's values are from a cell of another width.", "Al(C2H5)3* is bound differently on the clean face (Al to 2 Al and 2 Ni; C to 1 Al), so the two faces' values are of unlike states."], "run_times": ["a search for a fragment's layers with the learned potential PET-MAD (232 atoms): 5,653 s on 16 vCPUs (AMD EPYC).", "anneals by molecular dynamics, and relaxations with a learned potential, and not DFT (187 atoms): 115 s on one shared H100.", "relaxations with a learned potential, and not DFT, 2 runs (187 to 209 atoms): 2 to 6 s each on one shared H100.", "rev-vdW-DF2 relaxation of a slab in our DFT code, 8 runs (187 to 209 atoms): 257 to 1,180 s each on 16 vCPUs (AMD EPYC, Intel Xeon).", "rev-vdW-DF2 single point on a slab in our DFT code, with a search for lower electronic states, 4 runs (187 atoms): 85 to 613 s each on 16 vCPUs (AMD EPYC, Intel Xeon).", "a search for a fragment's poses with the learned potential PET-MAD (134 atoms): 1,502 s on 16 vCPUs (AMD EPYC).", "a search for a fragment's poses among spectators with the learned potential PET-MAD (209 atoms): 3,497 s on 16 vCPUs (Intel Xeon).", "r²SCAN+rVV10 single point on a slab in our DFT code, with a search for lower electronic states, 2 runs (187 atoms): 417 to 802 s each on 16 vCPUs (AMD EPYC, Intel Xeon).", "optB88-vdW single point on a slab in our DFT code, with a search for lower electronic states, 2 runs (187 atoms): 108 to 152 s each on 16 vCPUs (AMD EPYC, Intel Xeon).", "RPBE single point on a slab in our DFT code, with a search for lower electronic states, 2 runs (187 atoms): 101 to 154 s each on 16 vCPUs (AMD EPYC, Intel Xeon).", "rev-vdW-DF2 single point on a slab in our DFT code, with a search for lower electronic states, 2 runs (209 atoms): 282 to 375 s each on 32 vCPUs (AMD EPYC).", "rev-vdW-DF2 force constants of an adsorbate by finite differences in our DFT code, 4 runs (209 atoms): 1,063 to 2,062 s each on 16 vCPUs (AMD EPYC, Intel Xeon).", "r²SCAN+rVV10 single point on a slab in our DFT code, with a search for lower electronic states, 2 runs (209 atoms): 198 to 529 s each on 32 vCPUs (AMD EPYC, Intel Xeon).", "optB88-vdW single point on a slab in our DFT code, with a search for lower electronic states, 2 runs (209 atoms): 62 to 90 s each on 32 vCPUs (AMD EPYC).", "RPBE single point on a slab in our DFT code, with a search for lower electronic states, 2 runs (209 atoms): 44 to 50 s each on 32 vCPUs (AMD EPYC).", "rev-vdW-DF2 relaxation with a molecule's height held in our DFT code, with the learned potential PET-MAD choosing the steps (209 atoms): 978 s on 16 vCPUs (Intel Xeon)."]}